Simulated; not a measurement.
{"material": "Rh on N-terminated diamond(001)", "family": "contacts to diamond", "design": {"semiconductor": "diamond", "face": "(001)", "contact": "Rh", "termination": "N"}, "name": "Rh on N-terminated diamond(001)", "semiconductor": "diamond", "semiconductor_face": "(001)", "contact": "Rh", "contact_structure": "fcc", "contact_space_group": "Fm-3m", "spin": "none, so any magnetic order is left out", "terminating_element": "N", "segregated_element": null, "method": "Periodic cells of alternating semiconductor and contact, each with two interfaces and its own orientation of the contact, which takes the strain. The learned potential PET-MAD chose each cell's endings and arrangement. Our DFT code then relaxed all but the semiconductor's middle in r²SCAN (PAW, 480 eV). A barrier joins r²SCAN's Fermi level to the bulk's HSE06 band edges through the electrostatic potential in that middle, with spin–orbit coupling in the valence edge. It and the interface energy are means of the cell's two interfaces. The interface energy is against the bulk semiconductor and the strained contact, whose strain energy is the learned potential's, at the chemical potentials given, which are in the middle of any range that is left free, and against the pure element for any added atoms. That with no reservoir has each cell at the potentials that favour it least, of those that the two crystals allow. A relaxation has settled once its forces are under 0.12 eV/Å and the next step promises under 0.03 eV, or once they are under 0.35 eV/Å and two steps have gained under 0.03 eV.", "check_against_measurements": {"summary": "This method failed its comparison with measurements on such contacts. Against published hole barriers of 38 contacts on bare or terminated diamond, it was 0.62 eV off (root mean square), and 0.31 eV too high on average. The difference between two contacts or terminations was 0.66 eV off, which ties with the 0.67 eV of predicting none. Compounds and interface energies are unchecked. That comparison came before terminated faces were made to keep their order, and a rerun of most of those cases was no better. The calculated gap is 5.30 eV, against a measured 5.47 (as quoted by Baumann and Nemanich, Journal of Applied Physics 83, 2072, 1998). So these values are this method's, and aren't known to be a real contact's.", "properties": {}}, "notes": ["every interface is clean and at 0 K; the search lets the outer 3 to 4 Å of each crystal mix, which for a reactive metal can take up most or all of the contact, as that may be only 11 Å thick", "the search is short and can miss the lowest arrangement, and the barriers have no image lowering or band bending", "the k-mesh is shifted to leave out the zone's centre, so states at a band's very edge aren't sampled; a negative barrier means that the Fermi level lies in the band, and its size is rough", "VASP supplied the band edges' small steps from the k-mesh to the true extrema, and the spin–orbit shift", "each face has one terminating atom for each of its outer atoms, and the search favoured arrangements that keep that layer on it under the contact"], "electron_barrier_eV": 2.93, "hole_barrier_eV": 2.36, "hse06_band_gap_eV": 5.3, "interface_energy_J_per_m2": 3.9, "interface_energy_with_no_reservoir_J_per_m2": 3.9, "values_are": "means over the cells", "cells_without_a_result": 0, "barrier_standard_error_eV": 0.19, "barrier_standard_error_is": "from these cells' scatter", "chemical_potentials_against_the_elements_eV": {"C": 0.0, "Rh": 0.0}, "cells": [{"contact_face": "(100)", "contact_strains_percent": [4.8, 4.8], "area_angstrom2": 31.7, "formula": "C100N10Rh32", "electron_barrier_eV": 3.04, "hole_barrier_eV": 2.26, "interface_energy_J_per_m2": 4.48, "k_mesh": [6, 6, 1], "largest_force_eV_per_angstrom": 0.294, "relaxation_settled": true, "thickest_mixed_layer_angstrom": 0.0, "contact_atoms": 32, "contact_atoms_over_3.6_angstrom_from_the_semiconductors": 24, "structure_from_the_learned_potential": {"lattice_angstrom": [[2.518, 5.035, 0.0], [-5.035, 2.518, 0.0], [-0.63, -1.886, 34.9]], "species": ["Rh", "Rh", "Rh", "Rh", "Rh", "Rh", "Rh", "Rh", "N", "N", "N", "N", "N", "C", "C", "C", "C", "C", "C", "C", "C", "C", "C", "C", "C", "C", "C", "C", "C", "C", "C", "C", "C", "C", "C", "C", "C", "C", "C", "C", "C", "C", "C", "C", "C", "C", "C", "C", "C", "C", "C", "C", "C", "C", "C", "C", "C", "C", "C", "C", "C", "C", "C", "C", "C", "C", "C", "C", "C", "C", "C", "C", "C", "C", "C", "C", "C", "C", "C", "C", "C", "C", "C", "C", "C", "C", "C", "C", "C", "C", "C", "C", "C", "C", "C", "C", "C", "C", "C", "C", "C", "C", "C", "C", "C", "C", "C", "C", "C", "C", "C", "C", "C", "N", "N", "N", "N", "N", "Rh", "Rh", "Rh", "Rh", "Rh", "Rh", "Rh", "Rh", "Rh", "Rh", "Rh", "Rh", "Rh", "Rh", "Rh", "Rh", "Rh", "Rh", "Rh", "Rh", "Rh", "Rh", "Rh", "Rh"], "cartesian_positions_angstrom": [[-1.244, 5.038, -11.727], [0.008, 1.258, -11.686], [-2.503, 2.518, -11.577], [1.267, 3.782, -11.426], [-1.347, 6.312, -9.529], [-1.156, 3.756, -9.526], [-1.275, 1.098, -9.52], [-3.748, 3.931, -9.517], [-1.242, 2.483, -7.977], [-1.25, 5.034, -7.98], [-3.784, 2.552, -7.984], [1.258, 4.993, -7.915], [1.266, 2.571, -7.924], [-2.516, 2.516, -7.142], [-2.529, 5.044, -7.129], [0.02, 5.025, -7.118], [-0.016, 0.008, -7.122], [0.029, 2.512, -7.119], [-2.503, 3.776, -6.238], [-2.528, 1.258, -6.236], [-2.51, 6.298, -6.223], [-0.007, 3.77, -6.219], [0.004, 1.258, -6.222], [1.26, 3.776, -5.339], [-1.256, 6.301, -5.336], [-3.77, 3.778, -5.347], [-1.258, 3.773, -5.338], [-1.261, 1.26, -5.349], [1.26, 2.521, -4.454], [-3.772, 2.525, -4.45], [-1.259, 5.034, -4.453], [1.257, 5.033, -4.454], [-1.262, 2.516, -4.451], [0.0, 5.036, -3.561], [-2.518, 2.518, -3.561], [-2.518, 5.036, -3.561], [0.0, 0.0, -3.561], [0.0, 2.518, -3.561], [0.0, 6.294, -2.67], [-2.518, 3.777, -2.67], [-2.518, 6.294, -2.67], [0.0, 1.259, -2.67], [0.0, 3.777, -2.67], [1.259, 3.777, -1.78], [-1.259, 1.259, -1.78], [-1.259, 3.777, -1.78], [-1.259, 6.294, -1.78], [-3.777, 3.777, -1.78], [1.259, 5.036, -0.89], [-1.259, 2.518, -0.89], [-1.259, 5.036, -0.89], [-3.777, 2.518, -0.89], [1.259, 2.518, -0.89], [-2.518, 5.036, 0.0], [0.0, 0.0, 0.0], [0.0, 2.518, 0.0], [0.0, 5.036, 0.0], [-2.518, 2.518, 0.0], [-2.518, 6.294, 0.89], [0.0, 1.259, 0.89], [0.0, 3.777, 0.89], [-2.518, 1.259, 0.89], [-2.518, 3.777, 0.89], [-1.259, 3.777, 1.78], [-1.259, 6.294, 1.78], [-3.777, 3.777, 1.78], [1.259, 3.777, 1.78], [-1.259, 1.259, 1.78], [-1.259, 5.036, 2.67], [-3.777, 2.518, 2.67], [1.259, 2.518, 2.67], [1.259, 5.036, 2.67], [-1.259, 2.518, 2.67], [0.0, 2.518, 3.561], [0.0, 5.036, 3.561], [-2.518, 2.518, 3.561], [-2.518, 5.036, 3.561], [0.0, 0.0, 3.561], [0.004, 1.258, 4.439], [-2.523, 3.777, 4.446], [-2.514, 1.26, 4.446], [-0.003, 3.78, 4.445], [-2.509, 6.293, 4.446], [-1.253, 1.254, 5.331], [-3.78, 3.776, 5.334], [-1.263, 3.769, 5.332], [-1.252, 6.286, 5.336], [1.261, 3.777, 5.327], [-1.253, 2.512, 6.22], [1.26, 5.032, 6.219], [1.267, 2.519, 6.216], [-1.254, 5.027, 6.216], [-3.775, 2.515, 6.211], [-2.519, 2.513, 7.1], [0.006, 0.0, 7.098], [-2.509, 5.028, 7.106], [0.009, 2.509, 7.106], [-0.001, 5.031, 7.112], [-2.515, 6.296, 7.985], [-2.514, 3.768, 7.996], [-2.521, 1.261, 7.998], [0.004, 1.251, 7.998], [0.003, 3.764, 7.996], [-1.259, 1.249, 8.877], [-1.264, 3.768, 8.886], [1.273, 3.767, 8.878], [-1.268, 6.289, 8.893], [-3.768, 3.768, 8.892], [-1.24, 2.503, 9.769], [1.243, 5.029, 9.771], [1.244, 2.518, 9.778], [-1.242, 5.024, 9.78], [-3.776, 2.514, 9.793], [-0.0, 4.973, 10.567], [0.0, 2.558, 10.566], [-2.507, 2.479, 10.63], [-2.516, 5.033, 10.628], [-0.007, 0.024, 10.632], [0.022, 1.404, 12.162], [-0.018, 6.132, 12.165], [-2.418, 3.755, 12.177], [-2.612, 6.305, 12.179], [0.013, 3.778, 14.083], [-3.771, 2.518, 14.222], [-1.248, 1.258, 14.334], [-2.514, 5.033, 14.38], [0.645, 1.912, 16.038], [-1.823, 3.12, 16.031], [1.842, 4.433, 16.037], [-0.627, 5.638, 16.022], [-3.752, 2.51, 17.837], [-1.258, 1.254, 17.876], [-2.5, 5.043, 17.863], [-0.004, 3.786, 17.887], [-0.633, 5.674, 19.715], [1.907, 4.414, 19.676], [-1.886, 3.141, 19.687], [0.653, 1.882, 19.663], [0.003, 3.752, 21.514], [-2.565, 5.063, 21.52], [-1.192, 1.236, 21.514], [-3.758, 2.549, 21.528]]}, "structure_relaxed_in_r2scan": {"lattice_angstrom": [[2.518, 5.035, 0.0], [-5.035, 2.518, 0.0], [-0.802, -1.718, 34.62]], "species": ["Rh", "Rh", "Rh", "Rh", "Rh", "Rh", "Rh", "Rh", "N", "N", "N", "N", "N", "C", "C", "C", "C", "C", "C", "C", "C", "C", "C", "C", "C", "C", "C", "C", "C", "C", "C", "C", "C", "C", "C", "C", "C", "C", "C", "C", "C", "C", "C", "C", "C", "C", "C", "C", "C", "C", "C", "C", "C", "C", "C", "C", "C", "C", "C", "C", "C", "C", "C", "C", "C", "C", "C", "C", "C", "C", "C", "C", "C", "C", "C", "C", "C", "C", "C", "C", "C", "C", "C", "C", "C", "C", "C", "C", "C", "C", "C", "C", "C", "C", "C", "C", "C", "C", "C", "C", "C", "C", "C", "C", "C", "C", "C", "C", "C", "C", "C", "C", "C", "N", "N", "N", "N", "N", "Rh", "Rh", "Rh", "Rh", "Rh", "Rh", "Rh", "Rh", "Rh", "Rh", "Rh", "Rh", "Rh", "Rh", "Rh", "Rh", "Rh", "Rh", "Rh", "Rh", "Rh", "Rh", "Rh", "Rh"], "cartesian_positions_angstrom": [[-1.104, 5.063, -11.746], [-0.041, 1.218, -11.684], [-2.447, 2.476, -11.655], [1.287, 3.765, -11.134], [-1.348, 6.3, -9.522], [-1.166, 3.761, -9.529], [-1.295, 1.138, -9.499], [-3.733, 3.903, -9.518], [-1.252, 2.479, -7.981], [-1.263, 5.033, -7.979], [-3.79, 2.552, -7.988], [1.253, 4.974, -7.926], [1.257, 2.575, -7.931], [-2.522, 2.516, -7.133], [-2.544, 5.04, -7.126], [0.018, 5.031, -7.123], [-0.025, 0.007, -7.122], [0.021, 2.514, -7.122], [-2.514, 3.774, -6.237], [-2.525, 1.26, -6.233], [-2.514, 6.298, -6.228], [-0.007, 3.773, -6.227], [-0.0, 1.26, -6.226], [1.257, 3.776, -5.342], [-1.262, 6.294, -5.341], [-3.776, 3.772, -5.34], [-1.26, 3.774, -5.34], [-1.26, 1.263, -5.34], [1.261, 2.516, -4.45], [-3.776, 2.514, -4.448], [-1.259, 5.035, -4.449], [1.258, 5.037, -4.45], [-1.259, 2.518, -4.446], [0.0, 5.036, -3.561], [-2.518, 2.518, -3.561], [-2.518, 5.036, -3.561], [0.0, 0.0, -3.561], [0.0, 2.518, -3.561], [0.0, 6.294, -2.67], [-2.518, 3.777, -2.67], [-2.518, 6.294, -2.67], [0.0, 1.259, -2.67], [0.0, 3.777, -2.67], [1.259, 3.777, -1.78], [-1.259, 1.259, -1.78], [-1.259, 3.777, -1.78], [-1.259, 6.294, -1.78], [-3.777, 3.777, -1.78], [1.259, 5.036, -0.89], [-1.259, 2.518, -0.89], [-1.259, 5.036, -0.89], [-3.777, 2.518, -0.89], [1.259, 2.518, -0.89], [-2.518, 5.036, 0.0], [0.0, 0.0, 0.0], [0.0, 2.518, 0.0], [0.0, 5.036, 0.0], [-2.518, 2.518, 0.0], [-2.518, 6.294, 0.89], [0.0, 1.259, 0.89], [0.0, 3.777, 0.89], [-2.518, 1.259, 0.89], [-2.518, 3.777, 0.89], [-1.259, 3.777, 1.78], [-1.259, 6.294, 1.78], [-3.777, 3.777, 1.78], [1.259, 3.777, 1.78], [-1.259, 1.259, 1.78], [-1.259, 5.036, 2.67], [-3.777, 2.518, 2.67], [1.259, 2.518, 2.67], [1.259, 5.036, 2.67], [-1.259, 2.518, 2.67], [0.0, 2.518, 3.561], [0.0, 5.036, 3.561], [-2.518, 2.518, 3.561], [-2.518, 5.036, 3.561], [0.0, 0.0, 3.561], [-0.002, 1.259, 4.449], [-2.523, 3.777, 4.449], [-2.512, 1.258, 4.449], [-0.007, 3.776, 4.45], [-2.519, 6.295, 4.449], [-1.256, 1.26, 5.342], [-3.78, 3.779, 5.341], [-1.266, 3.782, 5.339], [-1.256, 6.296, 5.333], [1.256, 3.779, 5.334], [-1.263, 2.521, 6.225], [1.254, 5.036, 6.227], [1.256, 2.524, 6.228], [-1.264, 5.039, 6.229], [-3.783, 2.517, 6.227], [-2.522, 2.52, 7.113], [-0.005, 0.006, 7.116], [-2.522, 5.036, 7.119], [-0.003, 2.517, 7.113], [-0.005, 5.042, 7.115], [-2.526, 6.3, 8.004], [-2.519, 3.774, 8.007], [-2.526, 1.265, 8.008], [-0.006, 1.262, 8.009], [-0.003, 3.778, 8.001], [-1.266, 1.266, 8.891], [-1.265, 3.778, 8.89], [1.258, 3.787, 8.892], [-1.273, 6.298, 8.899], [-3.773, 3.78, 8.9], [-1.238, 2.519, 9.788], [1.226, 5.048, 9.789], [1.231, 2.529, 9.79], [-1.241, 5.034, 9.79], [-3.782, 2.519, 9.798], [-0.009, 4.984, 10.599], [-0.001, 2.584, 10.596], [-2.511, 2.484, 10.651], [-2.521, 5.041, 10.645], [-0.017, 0.04, 10.647], [0.031, 1.382, 12.166], [-0.047, 6.172, 12.185], [-2.436, 3.772, 12.184], [-2.617, 6.312, 12.198], [-0.01, 3.759, 13.803], [-3.827, 2.53, 14.321], [-1.209, 1.267, 14.352], [-2.641, 4.979, 14.414], [0.534, 2.033, 16.148], [-1.769, 3.166, 15.973], [1.678, 4.388, 15.975], [-0.624, 5.505, 15.836], [-3.789, 2.43, 17.534], [-1.464, 1.269, 17.79], [-2.447, 5.145, 17.756], [-0.121, 3.947, 17.978], [-0.766, 5.882, 19.762], [1.947, 4.53, 19.503], [-2.108, 3.17, 19.537], [0.605, 1.846, 19.312], [-0.05, 3.76, 21.136], [-2.788, 5.15, 21.322], [-1.195, 1.413, 21.312], [-3.932, 2.812, 21.462]]}}, {"contact_face": "(110)", "contact_strains_percent": [-0.6, -6.3], "area_angstrom2": 38.0, "formula": "C132N12Rh36", "electron_barrier_eV": 3.19, "hole_barrier_eV": 2.11, "interface_energy_J_per_m2": 3.99, "k_mesh": [6, 4, 1], "largest_force_eV_per_angstrom": 0.349, "relaxation_settled": true, "thickest_mixed_layer_angstrom": 0.0, "contact_atoms": 36, "contact_atoms_over_3.6_angstrom_from_the_semiconductors": 28, "structure_from_the_learned_potential": {"lattice_angstrom": [[5.035, 0.0, 0.0], [0.0, 7.553, 0.0], [-2.521, -0.004, 34.616]], "species": ["Rh", "Rh", "Rh", "Rh", "Rh", "Rh", "Rh", "Rh", "Rh", "Rh", "Rh", "Rh", "N", "N", "N", "N", "N", "N", "C", "C", "C", "C", "C", "C", "C", "C", "C", "C", "C", "C", "C", "C", "C", "C", "C", "C", "C", "C", "C", "C", "C", "C", "C", "C", "C", "C", "C", "C", "C", "C", "C", "C", "C", "C", "C", "C", "C", "C", "C", "C", "C", "C", "C", "C", "C", "C", "C", "C", "C", "C", "C", "C", "C", "C", "C", "C", "C", "C", "C", "C", "C", "C", "C", "C", "C", "C", "C", "C", "C", "C", "C", "C", "C", "C", "C", "C", "C", "C", "C", "C", "C", "C", "C", "C", "C", "C", "C", "C", "C", "C", "C", "C", "C", "C", "C", "C", "C", "C", "C", "C", "C", "C", "C", "C", "C", "C", "C", "C", "C", "C", "C", "C", "C", "C", "C", "C", "C", "C", "C", "C", "C", "C", "C", "C", "C", "C", "C", "C", "C", "C", "N", "N", "N", "N", "N", "N", "Rh", "Rh", "Rh", "Rh", "Rh", "Rh", "Rh", "Rh", "Rh", "Rh", "Rh", "Rh", "Rh", "Rh", "Rh", "Rh", "Rh", "Rh", "Rh", "Rh", "Rh", "Rh", "Rh", "Rh"], "cartesian_positions_angstrom": [[2.523, 5.75, -14.088], [5.04, 1.812, -14.088], [5.04, 5.751, -14.087], [2.522, 1.812, -14.088], [3.781, 3.781, -12.898], [1.264, 3.781, -12.898], [3.783, 7.559, -12.585], [1.265, 7.559, -12.586], [0.006, 2.107, -11.333], [2.524, 2.109, -11.332], [2.523, 5.45, -11.331], [5.041, 5.448, -11.33], [5.039, 3.784, -9.866], [2.525, 3.785, -9.868], [2.524, 1.141, -9.659], [5.043, 1.138, -9.662], [5.037, 6.422, -9.658], [2.52, 6.423, -9.66], [1.266, 3.781, -9.002], [3.781, 3.786, -8.999], [1.265, 1.216, -8.863], [1.261, 6.343, -8.861], [3.777, 6.349, -8.862], [3.785, 1.218, -8.865], [1.261, 5.032, -8.04], [3.776, 5.04, -8.041], [1.263, 2.526, -8.043], [3.78, 2.529, -8.043], [1.26, 7.556, -7.94], [3.78, 7.559, -7.938], [2.519, 5.029, -7.139], [0.002, 5.03, -7.141], [0.005, 2.53, -7.142], [2.521, 2.527, -7.142], [2.518, 7.559, -7.076], [5.04, 0.002, -7.074], [0.0, 3.778, -6.244], [2.519, 3.779, -6.243], [2.515, 1.272, -6.22], [2.518, 6.288, -6.222], [5.036, 1.274, -6.221], [5.036, 6.287, -6.22], [3.779, 3.777, -5.347], [1.259, 3.781, -5.347], [3.776, 1.269, -5.336], [3.776, 6.288, -5.338], [1.259, 6.286, -5.334], [1.258, 1.274, -5.334], [1.262, 5.035, -4.446], [1.259, 7.558, -4.451], [3.777, 0.001, -4.449], [3.774, 5.036, -4.451], [3.778, 2.521, -4.449], [1.258, 2.525, -4.449], [2.518, 0.0, -3.561], [2.518, 2.518, -3.561], [2.518, 5.036, -3.561], [0.0, 0.0, -3.561], [0.0, 2.518, -3.561], [0.0, 5.036, -3.561], [2.518, 1.259, -2.67], [2.518, 3.777, -2.67], [2.518, 6.294, -2.67], [0.0, 1.259, -2.67], [0.0, 3.777, -2.67], [5.036, 6.294, -2.67], [3.777, 6.294, -1.78], [3.777, 1.259, -1.78], [3.777, 3.777, -1.78], [1.259, 6.294, -1.78], [1.259, 1.259, -1.78], [1.259, 3.777, -1.78], [3.777, 7.553, -0.89], [3.777, 2.518, -0.89], [3.777, 5.036, -0.89], [1.259, 7.553, -0.89], [1.259, 2.518, -0.89], [1.259, 5.036, -0.89], [0.0, 5.036, 0.0], [0.0, 0.0, 0.0], [0.0, 2.518, 0.0], [2.518, 5.036, 0.0], [2.518, 0.0, 0.0], [2.518, 2.518, 0.0], [0.0, 6.294, 0.89], [0.0, 1.259, 0.89], [0.0, 3.777, 0.89], [2.518, 6.294, 0.89], [2.518, 1.259, 0.89], [2.518, 3.777, 0.89], [1.259, 3.777, 1.78], [1.259, 6.294, 1.78], [1.259, 1.259, 1.78], [3.777, 3.777, 1.78], [3.777, 6.294, 1.78], [3.777, 1.259, 1.78], [1.259, 5.036, 2.67], [1.259, 7.553, 2.67], [1.259, 2.518, 2.67], [3.777, 5.036, 2.67], [3.777, 7.553, 2.67], [3.777, 2.518, 2.67], [2.518, 2.518, 3.561], [2.518, 5.036, 3.561], [2.518, 0.0, 3.561], [5.036, 2.518, 3.561], [5.036, 5.036, 3.561], [5.036, 0.0, 3.561], [2.519, 6.297, 4.448], [2.519, 3.776, 4.449], [2.517, 1.257, 4.446], [0.002, 6.296, 4.45], [-0.001, 3.776, 4.449], [5.037, 1.256, 4.448], [1.262, 6.3, 5.339], [1.26, 1.258, 5.337], [3.777, 6.298, 5.338], [3.776, 3.773, 5.339], [1.259, 3.775, 5.337], [3.776, 1.254, 5.333], [1.256, 5.045, 6.221], [1.261, 2.508, 6.224], [3.777, 5.043, 6.218], [3.779, 2.504, 6.222], [1.258, 0.003, 6.235], [3.778, 7.556, 6.232], [2.518, 5.051, 7.106], [-0.003, 5.049, 7.105], [2.52, 2.507, 7.11], [0.002, 2.504, 7.11], [5.035, 7.55, 7.132], [2.519, 7.547, 7.128], [2.517, 3.78, 7.958], [5.037, 3.78, 7.956], [-0.006, 1.246, 8.029], [2.513, 1.245, 8.025], [-0.0, 6.301, 8.033], [2.518, 6.303, 8.032], [1.258, 3.778, 8.822], [3.777, 3.775, 8.82], [3.77, 1.255, 8.928], [1.254, 1.254, 8.925], [3.776, 6.298, 8.929], [1.26, 6.299, 8.929], [3.78, 4.987, 9.747], [1.259, 2.565, 9.744], [3.772, 2.566, 9.744], [1.265, 4.99, 9.746], [1.255, 0.002, 9.885], [3.771, 0.0, 9.886], [5.032, 2.641, 10.539], [0.006, 4.913, 10.54], [2.522, 4.905, 10.545], [2.516, 2.639, 10.544], [-0.004, 0.001, 10.75], [2.513, -0.003, 10.751], [0.001, 1.668, 12.208], [2.519, 1.667, 12.21], [0.003, 5.885, 12.21], [2.521, 5.884, 12.212], [3.78, 3.778, 13.469], [1.262, 3.778, 13.469], [1.261, 0.001, 13.778], [3.779, 0.001, 13.778], [0.002, 5.586, 14.967], [2.52, 5.586, 14.967], [2.521, 1.969, 14.968], [0.003, 1.969, 14.968], [3.778, 3.778, 16.404], [3.778, 0.001, 16.384], [1.261, 3.778, 16.404], [1.26, 0.001, 16.384], [2.52, 1.89, 17.748], [2.519, 5.666, 17.747], [0.002, 1.89, 17.748], [0.002, 5.666, 17.747], [1.26, 0.001, 19.091], [1.26, 3.778, 19.112], [3.778, 0.001, 19.091], [3.778, 3.778, 19.112]]}, "structure_relaxed_in_r2scan": {"lattice_angstrom": [[5.035, 0.0, 0.0], [0.0, 7.553, 0.0], [-2.514, 0.0, 34.672]], "species": ["Rh", "Rh", "Rh", "Rh", "Rh", "Rh", "Rh", "Rh", "Rh", "Rh", "Rh", "Rh", "N", "N", "N", "N", "N", "N", "C", "C", "C", "C", "C", "C", "C", "C", "C", "C", "C", "C", "C", "C", "C", "C", "C", "C", "C", "C", "C", "C", "C", "C", "C", "C", "C", "C", "C", "C", "C", "C", "C", "C", "C", "C", "C", "C", "C", "C", "C", "C", "C", "C", "C", "C", "C", "C", "C", "C", "C", "C", "C", "C", "C", "C", "C", "C", "C", "C", "C", "C", "C", "C", "C", "C", "C", "C", "C", "C", "C", "C", "C", "C", "C", "C", "C", "C", "C", "C", "C", "C", "C", "C", "C", "C", "C", "C", "C", "C", "C", "C", "C", "C", "C", "C", "C", "C", "C", "C", "C", "C", "C", "C", "C", "C", "C", "C", "C", "C", "C", "C", "C", "C", "C", "C", "C", "C", "C", "C", "C", "C", "C", "C", "C", "C", "C", "C", "C", "C", "C", "C", "N", "N", "N", "N", "N", "N", "Rh", "Rh", "Rh", "Rh", "Rh", "Rh", "Rh", "Rh", "Rh", "Rh", "Rh", "Rh", "Rh", "Rh", "Rh", "Rh", "Rh", "Rh", "Rh", "Rh", "Rh", "Rh", "Rh", "Rh"], "cartesian_positions_angstrom": [[2.515, 5.735, -14.112], [5.033, 1.82, -14.112], [5.033, 5.735, -14.112], [2.515, 1.82, -14.112], [3.774, 3.778, -12.917], [1.256, 3.777, -12.917], [3.774, 7.554, -12.616], [1.256, 7.554, -12.616], [-0.003, 2.117, -11.375], [2.514, 2.117, -11.376], [2.515, 5.438, -11.376], [5.032, 5.437, -11.376], [5.033, 3.776, -9.867], [2.514, 3.776, -9.869], [2.514, 1.139, -9.678], [5.031, 1.138, -9.678], [5.031, 6.416, -9.679], [2.515, 6.414, -9.678], [1.256, 3.774, -9.0], [3.773, 3.777, -9.0], [1.255, 1.218, -8.878], [1.255, 6.332, -8.879], [3.774, 6.335, -8.877], [3.773, 1.223, -8.877], [1.257, 5.029, -8.049], [3.774, 5.031, -8.048], [1.258, 2.52, -8.047], [3.776, 2.526, -8.046], [1.258, 7.552, -7.948], [3.776, 7.556, -7.948], [2.515, 5.029, -7.15], [-0.002, 5.03, -7.15], [-0.001, 2.53, -7.148], [2.517, 2.53, -7.148], [2.516, 7.554, -7.083], [5.034, 0.001, -7.082], [-0.0, 3.78, -6.246], [2.517, 3.78, -6.246], [2.517, 1.274, -6.225], [2.518, 6.282, -6.223], [5.035, 1.274, -6.226], [5.035, 6.282, -6.224], [3.776, 3.774, -5.349], [1.258, 3.776, -5.348], [3.776, 1.268, -5.338], [3.777, 6.285, -5.335], [1.259, 6.288, -5.336], [1.258, 1.268, -5.339], [1.259, 5.034, -4.452], [1.259, 7.556, -4.45], [3.776, 0.001, -4.451], [3.777, 5.03, -4.451], [3.777, 2.519, -4.45], [1.259, 2.519, -4.45], [2.518, 0.0, -3.561], [2.518, 2.518, -3.561], [2.518, 5.036, -3.561], [0.0, 0.0, -3.561], [0.0, 2.518, -3.561], [0.0, 5.036, -3.561], [2.518, 1.259, -2.67], [2.518, 3.777, -2.67], [2.518, 6.294, -2.67], [0.0, 1.259, -2.67], [0.0, 3.777, -2.67], [5.036, 6.294, -2.67], [3.777, 6.294, -1.78], [3.777, 1.259, -1.78], [3.777, 3.777, -1.78], [1.259, 6.294, -1.78], [1.259, 1.259, -1.78], [1.259, 3.777, -1.78], [3.777, 7.553, -0.89], [3.777, 2.518, -0.89], [3.777, 5.036, -0.89], [1.259, 7.553, -0.89], [1.259, 2.518, -0.89], [1.259, 5.036, -0.89], [0.0, 5.036, 0.0], [0.0, 0.0, 0.0], [0.0, 2.518, 0.0], [2.518, 5.036, 0.0], [2.518, 0.0, 0.0], [2.518, 2.518, 0.0], [0.0, 6.294, 0.89], [0.0, 1.259, 0.89], [0.0, 3.777, 0.89], [2.518, 6.294, 0.89], [2.518, 1.259, 0.89], [2.518, 3.777, 0.89], [1.259, 3.777, 1.78], [1.259, 6.294, 1.78], [1.259, 1.259, 1.78], [3.777, 3.777, 1.78], [3.777, 6.294, 1.78], [3.777, 1.259, 1.78], [1.259, 5.036, 2.67], [1.259, 7.553, 2.67], [1.259, 2.518, 2.67], [3.777, 5.036, 2.67], [3.777, 7.553, 2.67], [3.777, 2.518, 2.67], [2.518, 2.518, 3.561], [2.518, 5.036, 3.561], [2.518, 0.0, 3.561], [5.036, 2.518, 3.561], [5.036, 5.036, 3.561], [5.036, 0.0, 3.561], [2.518, 6.297, 4.453], [2.516, 3.776, 4.453], [2.519, 1.256, 4.451], [-0.0, 6.297, 4.453], [-0.002, 3.777, 4.451], [5.04, 1.256, 4.45], [1.259, 6.3, 5.344], [1.261, 1.257, 5.342], [3.777, 6.298, 5.344], [3.776, 3.77, 5.342], [1.255, 3.777, 5.342], [3.78, 1.255, 5.337], [1.257, 5.044, 6.228], [1.261, 2.51, 6.23], [3.772, 5.04, 6.225], [3.777, 2.503, 6.231], [1.26, 0.004, 6.242], [3.778, 7.556, 6.24], [2.515, 5.053, 7.116], [-0.004, 5.052, 7.114], [2.519, 2.505, 7.12], [0.002, 2.505, 7.119], [5.036, 7.547, 7.139], [2.52, 7.546, 7.138], [2.518, 3.78, 7.974], [5.038, 3.78, 7.974], [-0.002, 1.246, 8.039], [2.518, 1.246, 8.038], [0.003, 6.301, 8.047], [2.519, 6.302, 8.047], [1.26, 3.777, 8.841], [3.777, 3.776, 8.838], [3.776, 1.252, 8.939], [1.258, 1.255, 8.937], [3.779, 6.294, 8.944], [1.261, 6.299, 8.945], [3.78, 4.992, 9.774], [1.264, 2.556, 9.771], [3.782, 2.556, 9.77], [1.262, 4.995, 9.773], [1.251, 0.003, 9.892], [3.776, -0.002, 9.891], [5.04, 2.64, 10.571], [0.003, 4.913, 10.574], [2.521, 4.914, 10.572], [2.523, 2.641, 10.57], [-0.004, 0.002, 10.764], [2.514, 0.002, 10.756], [0.002, 1.662, 12.269], [2.52, 1.66, 12.267], [0.001, 5.894, 12.269], [2.519, 5.894, 12.268], [3.778, 3.778, 13.509], [1.26, 3.778, 13.509], [1.26, 0.001, 13.809], [3.778, 0.001, 13.809], [0.002, 5.597, 15.004], [2.519, 5.597, 15.004], [2.519, 1.958, 15.003], [0.001, 1.958, 15.004], [3.778, 3.778, 16.431], [3.778, 0.001, 16.432], [1.26, 3.778, 16.431], [1.261, 0.001, 16.432], [2.519, 1.889, 17.781], [2.519, 5.666, 17.782], [0.002, 1.889, 17.781], [0.002, 5.666, 17.782], [1.26, 0.001, 19.131], [1.26, 3.777, 19.131], [3.778, 0.001, 19.131], [3.778, 3.777, 19.131]]}}, {"contact_face": "(100)", "contact_strains_percent": [-6.3, -6.3], "area_angstrom2": 25.4, "formula": "C72N8Rh28", "electron_barrier_eV": 2.57, "hole_barrier_eV": 2.72, "interface_energy_J_per_m2": 3.23, "k_mesh": [6, 6, 1], "largest_force_eV_per_angstrom": 0.263, "relaxation_settled": true, "thickest_mixed_layer_angstrom": 0.0, "contact_atoms": 28, "contact_atoms_over_3.6_angstrom_from_the_semiconductors": 20, "structure_from_the_learned_potential": {"lattice_angstrom": [[5.035, 0.0, 0.0], [0.0, 5.035, 0.0], [-1.277, 0.015, 32.069]], "species": ["Rh", "Rh", "Rh", "Rh", "Rh", "Rh", "Rh", "Rh", "N", "N", "N", "N", "C", "C", "C", "C", "C", "C", "C", "C", "C", "C", "C", "C", "C", "C", "C", "C", "C", "C", "C", "C", "C", "C", "C", "C", "C", "C", "C", "C", "C", "C", "C", "C", "C", "C", "C", "C", "C", "C", "C", "C", "C", "C", "C", "C", "C", "C", "C", "C", "C", "C", "C", "C", "C", "C", "C", "C", "C", "C", "C", "C", "C", "C", "C", "C", "C", "C", "C", "C", "C", "C", "C", "C", "N", "N", "N", "N", "Rh", "Rh", "Rh", "Rh", "Rh", "Rh", "Rh", "Rh", "Rh", "Rh", "Rh", "Rh", "Rh", "Rh", "Rh", "Rh", "Rh", "Rh", "Rh", "Rh"], "cartesian_positions_angstrom": [[1.261, -0.004, -12.481], [3.778, 2.513, -12.481], [1.261, 2.514, -12.481], [3.778, -0.005, -12.481], [-0.003, 3.775, -10.409], [-0.004, 1.257, -10.412], [2.515, 3.775, -10.408], [2.514, 1.257, -10.409], [3.779, 3.768, -8.84], [1.257, 3.774, -8.839], [1.251, 1.258, -8.844], [3.778, 1.251, -8.843], [1.254, 2.513, -8.007], [3.783, -0.007, -8.004], [3.771, 2.506, -8.006], [1.257, 0.001, -8.008], [2.51, 2.514, -7.115], [0.001, 5.034, -7.112], [-0.005, 2.51, -7.118], [2.52, -0.005, -7.118], [-0.002, 1.254, -6.219], [-0.001, 3.772, -6.221], [2.522, 1.254, -6.223], [2.513, 3.771, -6.218], [1.262, 1.262, -5.338], [3.774, 3.778, -5.337], [3.776, 1.259, -5.331], [1.253, 3.777, -5.333], [3.779, 0.001, -4.446], [1.261, 2.518, -4.444], [1.256, 5.036, -4.447], [3.774, 2.517, -4.444], [2.518, 2.518, -3.561], [2.518, 0.0, -3.561], [0.0, 2.518, -3.561], [0.0, 0.0, -3.561], [2.518, 3.777, -2.67], [2.518, 1.259, -2.67], [0.0, 3.777, -2.67], [0.0, 1.259, -2.67], [3.777, 1.259, -1.78], [3.777, 3.777, -1.78], [1.259, 1.259, -1.78], [1.259, 3.777, -1.78], [3.777, 2.518, -0.89], [3.777, 5.036, -0.89], [1.259, 2.518, -0.89], [1.259, 5.036, -0.89], [0.0, 0.0, 0.0], [0.0, 2.518, 0.0], [2.518, 0.0, 0.0], [2.518, 2.518, 0.0], [0.0, 1.259, 0.89], [0.0, 3.777, 0.89], [2.518, 1.259, 0.89], [2.518, 3.777, 0.89], [1.259, 3.777, 1.78], [1.259, 1.259, 1.78], [3.777, 3.777, 1.78], [3.777, 1.259, 1.78], [1.259, 0.0, 2.67], [1.259, 2.518, 2.67], [3.777, 0.0, 2.67], [3.777, 2.518, 2.67], [2.518, 2.518, 3.561], [2.518, 0.0, 3.561], [5.036, 2.518, 3.561], [5.036, 0.0, 3.561], [2.516, 3.776, 4.444], [5.022, 3.776, 4.444], [5.027, 1.259, 4.442], [2.517, 1.259, 4.445], [1.251, 3.776, 5.329], [3.774, 1.258, 5.34], [3.77, 3.781, 5.342], [1.254, 1.261, 5.328], [1.247, 0.002, 6.22], [3.768, 2.52, 6.233], [1.248, 2.519, 6.222], [3.766, 0.002, 6.237], [2.506, 2.524, 7.118], [5.031, 2.513, 7.118], [2.502, -0.003, 7.119], [-0.008, 5.041, 7.119], [5.027, 1.26, 7.953], [2.509, 3.779, 7.952], [2.503, 1.261, 7.945], [5.021, 3.778, 7.944], [3.763, 1.262, 9.515], [1.245, 3.78, 9.515], [3.764, 3.78, 9.516], [1.247, 1.262, 9.516], [2.508, 2.528, 11.587], [5.025, 0.012, 11.586], [2.508, 5.045, 11.586], [5.025, 2.53, 11.587], [3.764, 1.27, 13.58], [3.764, 3.788, 13.58], [1.246, 1.27, 13.58], [1.246, 3.788, 13.58], [2.503, 0.011, 15.587], [2.503, 2.529, 15.587], [5.021, 0.011, 15.587], [5.021, 2.529, 15.587], [1.244, 3.788, 17.594], [1.244, 1.271, 17.594], [3.762, 3.788, 17.594], [3.761, 1.271, 17.594]]}, "structure_relaxed_in_r2scan": {"lattice_angstrom": [[5.035, 0.0, 0.0], [0.0, 5.035, 0.0], [-1.263, 0.003, 32.228]], "species": ["Rh", "Rh", "Rh", "Rh", "Rh", "Rh", "Rh", "Rh", "N", "N", "N", "N", "C", "C", "C", "C", "C", "C", "C", "C", "C", "C", "C", "C", "C", "C", "C", "C", "C", "C", "C", "C", "C", "C", "C", "C", "C", "C", "C", "C", "C", "C", "C", "C", "C", "C", "C", "C", "C", "C", "C", "C", "C", "C", "C", "C", "C", "C", "C", "C", "C", "C", "C", "C", "C", "C", "C", "C", "C", "C", "C", "C", "C", "C", "C", "C", "C", "C", "C", "C", "C", "C", "C", "C", "N", "N", "N", "N", "Rh", "Rh", "Rh", "Rh", "Rh", "Rh", "Rh", "Rh", "Rh", "Rh", "Rh", "Rh", "Rh", "Rh", "Rh", "Rh", "Rh", "Rh", "Rh", "Rh"], "cartesian_positions_angstrom": [[1.259, -0.001, -12.536], [3.777, 2.517, -12.536], [1.259, 2.517, -12.536], [3.777, -0.001, -12.536], [0.001, 3.775, -10.464], [0.003, 1.257, -10.462], [2.518, 3.775, -10.466], [2.52, 1.257, -10.465], [3.773, 3.775, -8.851], [1.26, 3.777, -8.852], [1.267, 1.257, -8.848], [3.778, 1.256, -8.849], [1.256, 2.519, -8.015], [3.778, -0.003, -8.014], [3.775, 2.516, -8.017], [1.261, -0.003, -8.014], [2.517, 2.514, -7.125], [0.002, 5.037, -7.123], [-0.003, 2.514, -7.121], [2.519, 0.001, -7.122], [0.003, 1.257, -6.225], [0.003, 3.776, -6.233], [2.52, 1.259, -6.229], [2.518, 3.773, -6.238], [1.263, 1.259, -5.338], [3.777, 3.776, -5.344], [3.777, 1.258, -5.336], [1.263, 3.774, -5.34], [3.777, -0.004, -4.449], [1.259, 2.517, -4.449], [1.259, 5.035, -4.45], [3.777, 2.519, -4.45], [2.518, 2.518, -3.561], [2.518, 0.0, -3.561], [0.0, 2.518, -3.561], [0.0, 0.0, -3.561], [2.518, 3.777, -2.67], [2.518, 1.259, -2.67], [0.0, 3.777, -2.67], [0.0, 1.259, -2.67], [3.777, 1.259, -1.78], [3.777, 3.777, -1.78], [1.259, 1.259, -1.78], [1.259, 3.777, -1.78], [3.777, 2.518, -0.89], [3.777, 5.036, -0.89], [1.259, 2.518, -0.89], [1.259, 5.036, -0.89], [0.0, 0.0, 0.0], [0.0, 2.518, 0.0], [2.518, 0.0, 0.0], [2.518, 2.518, 0.0], [0.0, 1.259, 0.89], [0.0, 3.777, 0.89], [2.518, 1.259, 0.89], [2.518, 3.777, 0.89], [1.259, 3.777, 1.78], [1.259, 1.259, 1.78], [3.777, 3.777, 1.78], [3.777, 1.259, 1.78], [1.259, 0.0, 2.67], [1.259, 2.518, 2.67], [3.777, 0.0, 2.67], [3.777, 2.518, 2.67], [2.518, 2.518, 3.561], [2.518, 0.0, 3.561], [5.036, 2.518, 3.561], [5.036, 0.0, 3.561], [2.519, 3.777, 4.453], [5.031, 3.777, 4.454], [5.032, 1.259, 4.454], [2.515, 1.259, 4.453], [1.258, 3.777, 5.342], [3.774, 1.258, 5.346], [3.774, 3.776, 5.348], [1.256, 1.257, 5.345], [1.256, -0.001, 6.237], [3.776, 2.516, 6.237], [1.258, 2.518, 6.235], [3.776, 0.001, 6.238], [2.517, 2.518, 7.128], [5.035, 2.516, 7.129], [2.516, -0.001, 7.128], [-0.001, 5.036, 7.13], [5.031, 1.259, 7.975], [2.516, 3.776, 7.975], [2.515, 1.259, 7.973], [5.032, 3.777, 7.974], [3.774, 1.259, 9.589], [1.256, 3.776, 9.587], [3.774, 3.777, 9.588], [1.256, 1.259, 9.587], [2.513, 2.517, 11.657], [5.031, 0.0, 11.657], [2.514, 5.035, 11.657], [5.031, 2.518, 11.657], [3.773, 1.26, 13.654], [3.773, 3.778, 13.654], [1.255, 1.26, 13.654], [1.255, 3.778, 13.654], [2.514, 0.002, 15.673], [2.514, 2.519, 15.673], [5.032, 0.002, 15.673], [5.032, 2.519, 15.673], [1.255, 3.778, 17.692], [1.255, 1.26, 17.692], [3.772, 3.778, 17.692], [3.772, 1.26, 17.692]]}}], "run_times": ["structure search with the learned potential PET-MAD, 5 runs (108 to 184 atoms): 1,030 to 1,614 s each on 16 vCPUs (AMD EPYC).", "r²SCAN relaxation in our DFT code, 3 runs (108 to 180 atoms): 160 to 611 s each on 16 vCPUs (Intel Xeon).", "r²SCAN single point in our DFT code, 3 runs (108 to 180 atoms): 216 to 1,220 s each on 16 vCPUs (AMD EPYC, Intel Xeon)."]}